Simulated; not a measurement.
{"formula": "GeI2", "space_group": "P-3m1", "property": "relaxed structure and ground state", "method": {"name": "revPBE+D3", "program": "dft", "in_general": "The crystal is relaxed with density functional theory in a plane-wave PAW code, using revPBE+D3, with spin. That is revPBE, a GGA functional, with the D3(BJ) correction for dispersion forces. DFT starts from a learned potential's guess (PET-MAD or PET-OMat) where that lies near the starting structure, and from the starting structure too where the guess goes far. A few collinear magnetic orders are tried wherever a moment survives, and the relaxation keeps the starting symmetry unless such an order lowers it. All this is at 0 K, for perfectly ordered crystals, without zero-point energy, spin–orbit coupling or a Hubbard U.", "caveats": ["Spin–orbit coupling, which is left out, may narrow this gap. In our tests on 207 iodides, pooled over methods from PBE and r²SCAN to hybrids and G₀W₀, it took 0.2 eV off the gap in the median, and up to 0.5."]}, "structure": {"cell": {"a": 4.189, "c": 6.789}, "sites": [["Ge", "1a", 0, 0, 0], ["I", "2d", "1/3", "2/3", 0.2595]], "relaxed_in": "revPBE+D3", "starting_structure": "a calculated one from the Materials Cloud three-dimensional crystals database, as copied in the data set Massive Atomic Diversity", "before_relaxation": {"space_group": "P-3m1", "cell": {"a": 4.191, "c": 6.873}, "sites": [["Ge", "1a", 0, 0, 0], ["I", "2d", "1/3", "2/3", 0.252]]}}, "values": {"volume_Å3_per_atom": 34.39, "density_g_per_cm3": 5.25, "formation_energy_eV_per_atom": -0.344, "band_gap_eV": 1.93, "least_direct_gap_eV": 1.93, "magnetic_order": "none"}, "notes_on_the_results": {"notes": ["Relaxed GeI₂: space group P-3m1, 3 atoms in the primitive cell, 34.39 Å³ per atom, 5.25 g/cm³", "Neighbours: Ge has 6 I at 2.99 Å [GeI₆ octahedron]. I has 3 Ge at 2.99 Å.", "The strongest bonds, judged by their lengths, form layers, and the shortest contact between those is I–I at 4.06 Å.", "Formation energy: −0.344 eV per atom, from Ge (space group Fd-3m) and solid I₂ (space group Cmce).", "Magnetism: no moments survive from a start with parallel spins.", "Band gap (revPBE+D3): 1.93 eV, direct, at A. Spin–orbit coupling, which is left out, may narrow this gap. In our tests on 207 iodides, pooled over methods from PBE and r²SCAN to hybrids and G₀W₀, it took 0.2 eV off the gap in the median, and up to 0.5."]}, "run_times": {"this_calculation": ["revPBE+D3 single point (3 atoms, 108 k-points, spin-polarised): 4 s on 4 vCPUs (AMD EPYC).", "revPBE+D3 relaxation, 2 runs (3 atoms): 5 s (108 k-points, 7 steps) and 6 s (450 k-points, 4 steps) on 4 vCPUs (AMD EPYC).", "revPBE+D3 single point with band energies, 3 runs (3 atoms, 144 k-points): from 3 s (bands at 4 k-points) to 5 s (bands at 82 k-points) on 4 vCPUs (AMD EPYC), summing to 11 s.", "s-dftd3, D3 dispersion energies at several volumes (3 atoms): 2 s on 4 vCPUs (AMD EPYC).", "Together these used 1.9 vCPU-minutes."]}}